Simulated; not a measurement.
{"step": "SiH2OC(CF3)(CHC(CF3)(O))* → SiHOC(CF3)(CHC(CF3)(O))* + H*", "face": "Cu(111)", "about": "Part of a network of reactions for the thermal atomic layer deposition of Cu on itself. The slab was cut from the crystal at rev-vdW-DF2's lattice (a = 3.608 Å), and is 6.2 Å thick, with its lowest 50% of atoms held. In rev-vdW-DF2's tests of this slab with Cl, CO and an adatom, a finer k-mesh than the energies' moved an energy of adsorption by up to 0.02 eV (1.4%), a wider cell (where the site was the same) by 0.03 eV (2.2%), and more held layers by 0.04 eV (3.0%), where the percentages are of those energies' mean size.", "method": "Plane-wave PAW DFT in our DFT code. rev-vdW-DF2 made the structures and vibrations, from starts that learned potentials proposed, and r²SCAN+rVV10, optB88-vdW and RPBE are single points on those structures. optB88-vdW is close kin to rev-vdW-DF2, so their agreement shows little, and RPBE has no dispersion, so it binds large fragments too weakly. A star marks what is adsorbed. Each fragment is alone in its cell on a clean face, where a film that grows is crowded and rough. Energies are electronic, with no zero-point energy unless they say so. The slab is Cu100, with its lowest 50 atoms held, in a cell of 1.41 nm² by 25 Å, with a dipole correction. Its k-mesh is 2×2 shifted for structures and 3×3 shifted for energies, which are extrapolated from a Gaussian smearing of 0.2 eV. Each energy had a search for lower electronic states. rev-vdW-DF2's also tested for a magnet, and the other methods have spin only where it found one. Wavenumbers are with the slab held still, so by the reduced mass the stretch of a bond to one of its atoms is too low, by up to about half where that atom is much the lighter. Reactants and products are each at their lowest found, and apart, from runs that aren't among those timed here. Atoms count as bonded within 1.22 times the sum of their covalent radii plus 0.1 Å, and hollows of different stacking aren't told apart.", "search": "The learned potential PET-MAD began 18 scans and 40 guesses with the bonds half made, and refined the lowest, which it also tried at 24 other places. Another learned potential climbed from 32 copies of the lowest tops. DFT tried 4 of the lowest paths, and a lower one may exist. Moves between sites and conformers are taken to be faster than the step. One calculator jumped between all these structures, which is the likely cause of any warning on its trajectory's energy.", "known_errors": ["Against 15 barriers of small molecules on Ru, Rh, Ir and NiAl, derived from measurements (three are those of functionals that match molecular beams, one of them RPBE), the mean absolute error was 0.41 eV (46% of the mean size) in rev-vdW-DF2, 0.50 (55%) in r²SCAN+rVV10, 0.35 (39%) in optB88-vdW and 0.16 (18%) in RPBE. On average rev-vdW-DF2 put the 7 from the gas 0.56 eV (77%) too low, the 5 splittings on the surface 0.29 eV (31%) too low and the 3 recombinations 0.28 eV (22%) too high. In rev-vdW-DF2, 29 differences between them of over 0.2 eV (0.87 on average) were 58% off, and 86% had the right sign. So rev-vdW-DF2 missed our pass mark (0.2 eV and 25%, with differences under 50% off and 85% right in sign). RPBE met it. Trends between faces are barely tested. No measured case had a halogen, a precursor or a large ligand, or was on Mo or a silicide.", "A random 162 steps were searched again on PET-MAD alone, about three times as hard and from another seed. In rev-vdW-DF2 its top was over 0.1 eV lower (about 14% of a typical barrier) in 24, and that much higher in 11. Only 10 of the lower ones were converged saddles that lead to the products, and those were at most 0.5 eV lower.", "As a test of the program alone, VASP made r²SCAN+rVV10 single points on the same structures for 1099 steps of smaller fragments without spin. Its barriers differed from our DFT code's by a mean 0.004 eV (0.6% of their mean size), and by at most 0.03."], "outcome": "The top is a saddle that was converged on DFT's forces, with a negative curvature along its mode. DFT relaxations from its two sides gave the structures before and after it. Those could stop at 0.05 eV/Å, so either may be a shelf and no true minimum.", "top_above_the_reactants_eV": {"rev-vdW-DF2": 0.4, "r²SCAN+rVV10": 0.15, "optB88-vdW": 0.48, "RPBE": 1.14, "range": "0.99 eV, 182% of their mean size (0.33 eV without RPBE)"}, "reaction_energy_eV": {"rev-vdW-DF2": 0.12, "r²SCAN+rVV10": -0.18, "optB88-vdW": 0.22, "RPBE": 0.93, "range": "1.11 eV, 306% of their mean size (0.40 eV without RPBE)", "signs": "differ"}, "rates": {"about": "By transition-state theory, at kT/h over the highest in free energy of the top and the two sides, with no tunnelling, diffusion or count of equivalent paths. Where two fragments meet, a constant is per site, and is to be multiplied by both coverages. The adsorbate's atoms vibrate harmonically on a rigid slab, with imaginary modes and those under 50 cm⁻¹ raised to that, which understates the entropy of what is loosely bound.", "°C": [200, 300, 400], "forward": {"rev-vdW-DF2_zero_point_change_to_the_top_eV": -0.12, "rev-vdW-DF2_prefactor_over_the_top_at_300_°C_per_s": "1.3e+12", "log10_rate_constant_per_s": {"rev-vdW-DF2": [9.1, 9.7, 10.1], "r²SCAN+rVV10": [11.7, 11.8, 11.9], "optB88-vdW": [8.3, 9.0, 9.5], "RPBE": [1.2, 3.1, 4.5], "range": [10.5, 8.7, 7.4], "range_without_RPBE": [3.4, 2.8, 2.4]}}, "backward": {"rev-vdW-DF2_zero_point_change_to_the_top_eV": -0.04, "rev-vdW-DF2_prefactor_over_the_top_at_300_°C_per_s": "1.2e+13", "log10_rate_constant_per_s": {"rev-vdW-DF2": [10.5, 11.0, 11.4], "r²SCAN+rVV10": [9.9, 10.5, 10.9], "optB88-vdW": [10.7, 11.2, 11.5], "RPBE": [11.2, 11.6, 11.8], "range": [1.3, 1.1, 0.9], "range_without_RPBE": [0.8, 0.7, 0.6]}}}, "in_rev-vdW-DF2": {"apart": {"SiH2OC(CF3)(CHC(CF3)(O))*": "O to 1 Cu; Si to 3 Cu; H to 1 Cu", "H*": "H to 3 Cu", "SiHOC(CF3)(CHC(CF3)(O))*": "O to 2 Cu; C to 1 Cu (×2); Si to 3 Cu"}, "along_the_path": {"before": {"eV_against_the_top_on_the_structures_mesh": -0.16, "parting_Si7–H8_Å": 1.63, "bonded": "O to 1 Cu; C to 1 Cu (×2); Si to 3 Cu; H to 1 Cu"}, "top": {"eV_against_the_top_on_the_structures_mesh": 0.0, "parting_Si7–H8_Å": 2.12, "bonded": "O to 1 Cu; C to 1 Cu (×2); Si to 2 Cu; H to 1 Cu"}, "after": {"eV_against_the_top_on_the_structures_mesh": -0.13, "parting_Si7–H8_Å": 2.85, "bonded": "O to 1 Cu; C to 1 Cu (×2); Si to 3 Cu; H to 3 Cu"}}, "at_the_top": {"bonds_to_the_slab_Å": {"O1–Cu(s)": [2.02], "C3–Cu(s)": [2.29], "C5–Cu(s)": [2.09], "Si7–Cu(s)": [2.27, 2.36], "H8–Cu(s)": [1.6]}, "own_bonds_Å": {"O1–C2": 1.28, "C2–C3": 1.4, "C3–C5": 1.48, "C5–O6": 1.42, "O6–Si7": 1.67, "Si7–H9": 1.49, "C5–C10": 1.53, "C10–F11": 1.35, "C10–F12": 1.36, "C10–F13": 1.37, "C2–C14": 1.54, "C14–F15": 1.35, "C14–F16": 1.35, "C14–F17": 1.36}, "bader_charge_e": -0.78, "bader_charges_e": {"O1": -1.1, "C2": 0.77, "C3": -0.12, "C5": 0.36, "O6": -1.28, "Si7": 1.74, "C10": 1.71, "F11": -0.61, "F12": -0.65, "F13": -0.65, "C14": 1.73, "F15": -0.64, "F16": -0.61, "F17": -0.64}, "work_function_eV": {"clean": 5.04, "with_it": 5.35}, "d_band_centre_of_the_bonded_atoms_when_clean_eV": -2.45, "largest_move_of_a_slab_atom_Å": 0.19, "wavenumbers_cm-1": "590i 29 39 46 57 60 77 92 106 144 160 176 202 232 259 279 284 298 308 322 363 407 428 472 498 533 544 550 602 622 663 687 709 777 787 819 887 966 1036 1057 1072 1082 1102 1133 1165 1217 1386 1445 1462 2142 3076", "structure_Å": "O1 0.00 0.00 1.99; C2 -1.21 0.03 2.42; C3 -2.10 1.12 2.34; H4 -3.08 0.97 2.79; C5 -1.64 2.52 2.18; O6 -0.36 2.78 2.75; Si7 0.82 3.62 1.92; H8 2.09 2.08 1.24; H9 1.76 3.98 3.02; C10 -2.59 3.45 2.93; F11 -2.54 3.24 4.26; F12 -2.31 4.77 2.74; F13 -3.90 3.25 2.56; C14 -1.66 -1.19 3.25; F15 -1.11 -2.34 2.80; F16 -1.26 -1.03 4.53; F17 -3.00 -1.35 3.26; Cu(s) 0.14 0.47 0.03; Cu(s) -2.51 0.50 0.18; Cu(s) -1.31 2.77 0.13; Cu(s) 1.41 2.69 -0.06; Cu(s) 0.12 4.93 0.08"}}, "notes": ["Whatever has over nine atoms other than H is in a wider cell than the rest. Each energy is taken against its own cell's clean slab."], "run_times": ["a search for a fragment's poses with the learned potential PET-MAD (117 atoms): 927 s on 16 vCPUs (AMD EPYC).", "a search for a step's saddles with the learned potential PET-MAD (117 atoms): 1,378 s on 16 vCPUs (Intel Xeon).", "rev-vdW-DF2 search for a saddle and its ends in our DFT code, with the learned potential PET-MAD choosing the steps, 2 runs (117 atoms): 1,237 to 1,603 s each on 16 vCPUs (AMD EPYC, Intel Xeon).", "rev-vdW-DF2 relaxation of a slab in our DFT code (100 atoms): 52 s on 16 vCPUs (AMD EPYC).", "rev-vdW-DF2 single point on a slab in our DFT code, with a search for lower electronic states, 3 runs (100 to 117 atoms): 39 to 812 s each on 16 vCPUs (AMD EPYC, Intel Xeon).", "r²SCAN+rVV10 single point on a slab in our DFT code, with a search for lower electronic states, 2 runs (100 to 117 atoms): 264 to 479 s each on 16 vCPUs (AMD EPYC, Intel Xeon).", "optB88-vdW single point on a slab in our DFT code, with a search for lower electronic states, 2 runs (100 to 117 atoms): 182 to 194 s each on 16 vCPUs (AMD EPYC, Intel Xeon).", "RPBE single point on a slab in our DFT code, with a search for lower electronic states, 2 runs (100 to 117 atoms): 118 to 470 s each on 16 vCPUs (Intel Xeon).", "searches for saddles and their ends with a learned potential, and not DFT (117 atoms): 28 s on one shared H100.", "rev-vdW-DF2 force constants of an adsorbate by finite differences in our DFT code, 3 runs (117 atoms): 1,114 to 2,362 s each on 16 vCPUs (AMD EPYC, Intel Xeon)."]}